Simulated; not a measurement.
{"formula": "VPd2Pt4", "space_group": "C2/m", "property": "a calculation that gave no result", "of": {"calculation": "the spins' linear response", "settings": {"transition": "Curie", "functional": "r2SCAN"}}, "method": {"name": "the spins' linear response, for the crystal as relaxed in r²SCAN", "program": "dft"}, "notes": ["The remaining notes are on the crystal's structure and ground state.", "r²SCAN can give a metal moments that are too large, or that the real one lacks, and can choose the wrong order."], "caution": "The crystal's structure or ground state is in some doubt; see the notes after the results.", "structure": {"cell": {"a": 8.712, "b": 3.898, "c": 6.191, "beta": 98.52}, "sites": [["V", "2a", 0, 0, 0], ["Pd", "4i", 0.2862, 0, 0.8641], ["Pt", "4i", 0.1442, 0, 0.4216], ["Pt", "4i", 0.433, 0, 0.28]], "relaxed_in": "r²SCAN", "starting_structure": "a calculated one from the Alexandria database"}, "ground_state": {"method": "r²SCAN", "program": "dft", "energy_above_hull_meV_per_atom": 56, "magnetic_order": "ferromagnetic", "kind_of_order_is_decided_in_this_method": false}, "notes_on_the_results": {"notes": ["The calculation in r²SCAN gave no ordering temperature. The response couldn't be completed, as happens where a moment dies on the finer mesh or the state is unstable, so there are no values.", "The remaining notes are on the crystal's structure and ground state.", "The magnetic order is undecided, since the lowest states are too close to rank with confidence."]}, "run_times": {"this_calculation": ["r²SCAN single point (7 atoms, 162 k-points, spin-polarised, light settings): 36 s on 4 vCPUs (Intel Xeon).", "r²SCAN single point with exchange couplings, stopped by an error (7 atoms, 864 k-points, spin-polarised): 2.6 min on 16 vCPUs (Intel Xeon).", "Together these used 45 vCPU-minutes."]}}